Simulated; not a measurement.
{"formula": "NpIrAl4Si2", "space_group": "P4/mmm", "property": "Mössbauer parameters", "of": {"nucleus": "193Ir"}, "method": {"name": "r²SCAN", "program": "dft", "known_error": "These runs use the DFT code's usual PAW data, as the ground state did."}, "notes": ["The hyperfine field rests on the calculated magnetic order, leaves out its orbital and dipolar parts, which can be as large, and isn't given as a value. It has hardly been tested at this nucleus, and may be several times off.", "Spin–orbit coupling is left out, which can move the gradients at and beside Np and Ir. In our tests it moved some heavy elements' by next to nothing, and Bi's in Bi₂Se₃ by over half.", "The gradients are those of the magnetic state, whose order, uneven filling of the orbitals or slight distortion can give a site a gradient or an asymmetry that the structure's symmetry forbids.", "The remaining notes are on the crystal's structure and ground state.", "A partly filled 5f shell has several states in r²SCAN, and a calculation can end in one that is up to 0.1 eV per atom above the lowest, with another gap and another ranking of the magnetic orders. In our tests, r²SCAN's volumes for metals with moments on uranium, plutonium or americium ran from 6% too small to 15% too large.", "The ground state's moments on neptunium are the spins alone, without the orbital moments that spin–orbit coupling brings. The real moments on neptunium, and their order, may be quite different, and in many such metals they vanish.", "DFT can miss strong correlation in the 5f bands of neptunium, so the real states at the Fermi level may be quite different.", "r²SCAN can give a metal moments that are too large, or that the real one lacks, and can choose the wrong order."], "caution": "The crystal's structure or ground state is in some doubt; see the notes after the results.", "values": {"sites": {"Ir": {"isomer_shift_mm_per_s": 1.04, "quadrupole_splitting_mm_per_s": 1.76, "Vzz_1e21_V_per_m2": 11.3, "asymmetry": 0.23, "Vzz_axis": "along c", "contact_hyperfine_field_T": null}}}, "structure": {"cell": {"a": 4.194, "c": 8.001}, "sites": [["Np", "1a", 0, 0, 0], ["Ir", "1b", 0, 0, 0.5], ["Al", "4i", 0, 0.5, 0.3309], ["Si", "2h", 0.5, 0.5, 0.1415]], "relaxed_in": "r²SCAN", "starting_structure": "a calculated one, made by putting other elements into a structure from the Materials Project or the Crystallography Open Database and relaxing it with the learned potential PET-OMat"}, "ground_state": {"method": "r²SCAN", "program": "dft", "energy_above_hull_meV_per_atom": 0, "magnetic_order": "antiferromagnetic", "kind_of_order_is_decided_in_this_method": false}, "notes_on_the_results": {"notes": ["The parameters are for atoms at rest. Velocities are for the γ ray of 73 keV. The splitting has the sign of eQVzz, for the ground level's tabulated quadrupole moment Q of +751 mb (Stone, IAEA, INDC(NDS)-0833, 2021).", "At Ir the calculation gives a contact hyperfine field of size 5.4 T.", "By Löwdin's projections in the DFT code, Ir's d orbitals hold 8.27 electrons, and dxy + dx²−y² − (dxz + dyz)/2 − dz² is +0.02, with z along the axis of Vzz. These counts move charge from anions to cations, so they compare only between sites with like neighbours, and to about 0.03 electron. A positive imbalance makes Vzz more positive, but uneven p orbitals, which aren't counted, often outweigh it.", "The isomer shift is against Ir metal, from the density at the nucleus by a straight line that is fitted to the measured shifts of 7 sites. So few sites make the known error itself unsure, and five of them are complex ions, which we calculated in salts of our own choice.", "The remaining notes are on the crystal's structure and ground state.", "The magnetic order is undecided, since the lowest states are too close to rank with confidence.", "In its magnetic order, a distortion strains the crystal by up to 0.6%, which is averaged out in the structure that is given."]}, "run_times": {"this_property": ["r²SCAN single point with electric field gradients (16 atoms, 660 k-points, spin-polarised): 47 s on 16 vCPUs (Intel Xeon).", "r²SCAN single point with electric field gradients on a coarser k-mesh as a check (16 atoms, 300 k-points, spin-polarised): 64 s on 4 vCPUs (Intel Xeon).", "r²SCAN single point (16 atoms, 300 k-points, spin-polarised): 36 s on 16 vCPUs (Intel Xeon).", "Together these used 26 vCPU-minutes."]}}